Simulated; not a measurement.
{"fragment": "COH", "formula": "CHO", "face": "Cu(111)", "about": "Part of a network of reactions for the thermal atomic layer deposition of Cu on itself. The slab was cut from the crystal at rev-vdW-DF2's lattice (a = 3.608 Å), and is 6.2 Å thick, with its lowest 50% of atoms held. In rev-vdW-DF2's tests of this slab with Cl, CO and an adatom, a finer k-mesh than the energies' moved an energy of adsorption by up to 0.02 eV (1.4%), a wider cell (where the site was the same) by 0.03 eV (2.2%), and more held layers by 0.04 eV (3.0%), where the percentages are of those energies' mean size.", "method": "Plane-wave PAW DFT. rev-vdW-DF2 made the structures and vibrations, from starts that learned potentials proposed, and r²SCAN+rVV10, optB88-vdW and RPBE are single points on those structures. optB88-vdW is close kin to rev-vdW-DF2, so their agreement shows little, and RPBE has no dispersion, so it binds large fragments too weakly. A star marks what is adsorbed. Each fragment is alone in its cell on a clean face, where a film that grows is crowded and rough. Energies are electronic, with no zero-point energy unless they say so. The slab is Cu64, with its lowest 32 atoms held, in a cell of 0.90 nm² by 22.5 Å, with a dipole correction. Its k-mesh is 2×2 shifted for structures and 4×4 shifted for energies, which are extrapolated from a Gaussian smearing of 0.2 eV. Each energy had a search for lower electronic states. rev-vdW-DF2's also tested for a magnet, and the other methods have spin only where it found one. Free molecules and solids were relaxed in rev-vdW-DF2 too, in cells and meshes of their own, and each method has one cutoff for them and the slab. Atoms count as bonded within 1.22 times the sum of their covalent radii plus 0.1 Å, and hollows of different stacking aren't told apart. Wavenumbers are with the slab held still, so by the reduced mass the stretch of a bond to one of its atoms is too low, by up to about half where that atom is much the lighter.", "search": "The learned potential PET-MAD relaxed 40 starts, which were made by docking it at random sites. It then tried 16 changes to the lowest. Another learned potential relaxed 96 more starts. DFT relaxed 2 of the proposed structures.", "known_errors": ["Against 9 binding energies of H, O and small molecules on Ru, Rh and Ir, derived from measurements, the mean absolute error was 0.33 eV (29% of the mean size) in rev-vdW-DF2, 0.49 (43%) in r²SCAN+rVV10, 0.33 (29%) in optB88-vdW and 0.29 (25%) in RPBE. In rev-vdW-DF2, all of them were too strong. RPBE's error is mostly that of NH₃ and two alkanes, which it binds too weakly or not at all. In rev-vdW-DF2, 7 differences between them of over 0.2 eV (0.61 on average) were 25% off, and 100% had the right sign. So rev-vdW-DF2 missed our pass mark (0.2 eV and 25%, with differences under 50% off and 85% right in sign). Trends between faces are barely tested. No measured case had a halogen, a precursor or a large ligand, or was on Mo or a compound.", "A random 75 early fragments were searched again, about three times as hard and from another seed. In rev-vdW-DF2 that found a state over 0.1 eV lower (3% of a mean formation energy) in 6 of them, by at most 0.8 eV. The larger ones among them had had about 50 to 65 starts on PET-MAD, where later ones have 112."], "formation_energy_eV": {"reaction": "CH4(g) + H2O(g) → COH* + 2.5 H2(g)", "rev-vdW-DF2": 2.81, "r²SCAN+rVV10": 2.89, "optB88-vdW": 2.82, "RPBE": 3.37, "range": "0.56 eV, 19% of their mean size (0.08 eV without RPBE)", "signs": "agree"}, "in_rev-vdW-DF2": {"bonded": "C to 3 Cu", "bonds_to_the_slab_Å": {"C1–Cu(s)": [1.91, 1.92, 2.0]}, "own_bonds_Å": {"C1–O2": 1.33, "O2–H3": 0.98}, "bader_charge_e": -0.34, "bader_charges_e": {"C1": 0.16, "O2": -1.08, "H3": 0.58}, "work_function_eV": {"clean": 5.02, "with_it": 4.58}, "d_band_centre_of_the_bonded_atoms_when_clean_eV": -2.44, "largest_move_of_a_slab_atom_Å": 0.12, "wavenumbers_cm-1": "127 152 255 312 345 445 1111 1245 3527", "poses_and_their_eV_above_it_on_the_structures_mesh": [["C to 3 Cu", 0.0], ["C to 3 Cu", 0.04]], "structure_Å": "C1 0.00 0.00 1.28; O2 -0.07 -0.01 2.61; H3 0.37 0.79 2.99; Cu(s) -1.39 0.80 0.09; Cu(s) -0.17 -1.48 0.08; Cu(s) 1.20 0.88 0.07"}, "run_times": ["a search for a fragment's poses with the learned potential PET-MAD (67 atoms): 227 s on 16 vCPUs (Intel Xeon).", "relaxations with a learned potential, and not DFT (67 atoms): 7 s on one shared H100.", "rev-vdW-DF2 relaxation of a slab, 3 runs (64 to 67 atoms): 33 to 71 s each on 16 vCPUs (AMD EPYC).", "rev-vdW-DF2 single point on a slab, with a search for lower electronic states, 3 runs (64 to 67 atoms): 61 to 522 s each on 16 vCPUs (AMD EPYC, Intel Xeon).", "r²SCAN+rVV10 single point on a slab, with a search for lower electronic states, 2 runs (64 to 67 atoms): 156 to 182 s each on 16 vCPUs (AMD EPYC).", "optB88-vdW single point on a slab, with a search for lower electronic states, 2 runs (64 to 67 atoms): 51 to 199 s each on 16 vCPUs (AMD EPYC, Intel Xeon).", "RPBE single point on a slab, with a search for lower electronic states, 2 runs (64 to 67 atoms): 42 to 113 s each on 16 vCPUs (AMD EPYC, Intel Xeon).", "rev-vdW-DF2 force constants of an adsorbate by finite differences in the DFT code (67 atoms): 858 s on 16 vCPUs (Intel Xeon)."]}